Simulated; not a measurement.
{"formula": "BaSrAu2P2", "space_group": "P-3m1", "property": "band gap", "method": {"name": "HSE06, without phonons or spin–orbit coupling, but for the values that name the coupling", "program": "dft", "known_error": "In our tests HSE06 closed several narrow gaps, of up to 0.3 eV, and an optical one of 0.75 eV. A zero can also be false where the real crystal has a lower symmetry."}, "values": {"band_gap_eV": 0.0, "band_gap_with_spin_orbit_eV": 0.0}, "structure": {"cell": {"a": 4.387, "c": 8.793}, "sites": [["Ba", "1a", 0, 0, 0], ["Sr", "1b", 0, 0, 0.5], ["Au", "2d", "1/3", "2/3", 0.2638], ["P", "2d", "1/3", "2/3", 0.7403]], "relaxed_in": "r²SCAN", "starting_structure": "a calculated one from the Open Quantum Materials Database"}, "ground_state": {"method": "r²SCAN", "program": "dft", "energy_above_hull_meV_per_atom": 1, "band_gap_eV": 0.0, "band_gap_with_spin_orbit_eV": 0.0, "magnetic_order": "none"}, "notes_on_the_results": {"notes": ["The valence and conduction bands overlap, by at least 0.06 eV.", "When HSE06 is made self-consistent with spin–orbit coupling, any gap is still under 0.05 eV."]}, "run_times": {"this_property": ["HSE06 single point with band energies (6 atoms, 108 k-points, bands at 5 k-points): 55 s on 16 vCPUs (AMD EPYC).", "HSE06+SOC single point with band energies (6 atoms, 108 k-points, bands at 2 k-points): 2.9 min on 16 vCPUs (AMD EPYC).", "Together these used 61 vCPU-minutes."]}}